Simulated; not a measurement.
{"fragment": "Al(iPr-amd)Cl", "formula": "AlC8H17N2Cl", "abbreviations": {"iPr-amd": "N,N'-diisopropylacetamidinate, C8H17N2"}, "face": "NiAl(100)", "about": "Part of a network of reactions for the thermal atomic layer deposition of NiAl on itself. The slab was cut from the crystal at rev-vdW-DF2's lattice (a = 2.881 Å), and is 8.6 Å thick, with its lowest 57% of atoms held and Al outermost. In rev-vdW-DF2 its surface energy is 26% above that of the lowest face that was tried, (110), at chemical potentials midway between those of the film's equilibria with its two neighbouring solids. In rev-vdW-DF2's tests of this slab with Cl, CO and an adatom, a finer k-mesh than the energies' moved an energy of adsorption by up to 0.02 eV (1.4%), a wider cell (where the site was the same) by 0.007 eV (0.4%), and more held layers by 0.03 eV (1.9%), where the percentages are of those energies' mean size.", "method": "Plane-wave PAW DFT. rev-vdW-DF2 made the structures and vibrations, from starts that learned potentials proposed, and r²SCAN+rVV10, optB88-vdW and RPBE are single points on those structures. optB88-vdW is close kin to rev-vdW-DF2, so their agreement shows little, and RPBE has no dispersion, so it binds large fragments too weakly. A star marks what is adsorbed. Each fragment is alone in its cell on a clean face, where a film that grows is crowded and rough. Energies are electronic, with no zero-point energy unless they say so. The slab is Al72Ni54, with its lowest 72 atoms held, in a cell of 1.49 nm² by 27.5 Å, with a dipole correction. Its k-mesh is 2×2 shifted for structures and 3×3 shifted for energies, which are extrapolated from a Gaussian smearing of 0.2 eV. Each energy had a search for lower electronic states. rev-vdW-DF2's also tested for a magnet, and the other methods have spin only where it found one. Free molecules and solids were relaxed in rev-vdW-DF2 too, in cells and meshes of their own, and each method has one cutoff for them and the slab. Atoms count as bonded within 1.22 times the sum of their covalent radii plus 0.1 Å, and hollows of different stacking aren't told apart. Wavenumbers are with the slab held still, so by the reduced mass the stretch of a bond to one of its atoms is too low, by up to about half where that atom is much the lighter.", "search": "The learned potential PET-MAD relaxed 112 starts, which were made by docking it at random sites. It then tried 96 changes to the lowest. Another learned potential relaxed 144 more starts. DFT relaxed 2 of the proposed structures.", "known_errors": ["Against 9 binding energies of H, O and small molecules on Ru, Rh and Ir, derived from measurements, the mean absolute error was 0.33 eV (29% of the mean size) in rev-vdW-DF2, 0.49 (43%) in r²SCAN+rVV10, 0.33 (29%) in optB88-vdW and 0.29 (25%) in RPBE. In rev-vdW-DF2, all of them were too strong. RPBE's error is mostly that of NH₃ and two alkanes, which it binds too weakly or not at all. In rev-vdW-DF2, 7 differences between them of over 0.2 eV (0.61 on average) were 25% off, and 100% had the right sign. So rev-vdW-DF2 missed our pass mark (0.2 eV and 25%, with differences under 50% off and 85% right in sign). Trends between faces are barely tested. No measured case had a halogen, a precursor or a large ligand, or was on Mo or a compound.", "In all 26 whole reactions that were checked against tabulated enthalpies (of metal halides, carbonyls and RuO₄), all four methods put the way from the gaseous precursor to the film too far uphill, by a mean 1.6 to 1.9 eV a molecule (47% to 57% of the mean size). Their spread doesn't show this error, and how it's shared among the steps is unknown.", "A random 75 early fragments were searched again, about three times as hard and from another seed. In rev-vdW-DF2 that found a state over 0.1 eV lower (3% of a mean formation energy) in 6 of them, by at most 0.8 eV. The larger ones among them had had about 50 to 65 starts on PET-MAD, where later ones have 112."], "first_starts_that_became_something_else_on_PET-MAD": {"Al(iPr-amd)* + Cl*": 12}, "formation_energy_eV": {"reaction": "Al(solid) + 8 CH4(g) + 2 NH3(g) + HCl(g) → Al(iPr-amd)Cl* + 11 H2(g)", "rev-vdW-DF2": 2.01, "r²SCAN+rVV10": 2.65, "optB88-vdW": 1.54, "RPBE": 5.98, "range": "4.44 eV, 146% of their mean size (1.11 eV without RPBE)", "signs": "agree"}, "in_rev-vdW-DF2": {"bonded": "Al to 3 Al; C to 1 Al; N to 1 Al (×2)", "bonds_to_the_slab_Å": {"Al1–Al(s)": [2.49, 3.11, 3.11], "C6–Al(s)": [2.06], "N7–Al(s)": [2.02], "N18–Al(s)": [2.02]}, "own_bonds_Å": {"Al1–C6": 2.5, "C2–C6": 1.52, "Al1–N7": 1.97, "C6–N7": 1.58, "N7–C8": 1.51, "C8–C10": 1.53, "C8–C14": 1.53, "Al1–N18": 1.97, "C6–N18": 1.57, "N18–C19": 1.51, "C19–C21": 1.53, "C19–C25": 1.53, "Al1–Cl29": 2.17}, "bader_charge_e": "not given, as its basins were doubtful", "work_function_eV": {"clean": 4.24, "with_it": 3.91}, "largest_move_of_a_slab_atom_Å": 0.19, "poses_and_their_eV_above_it_on_the_structures_mesh": [["Al to 3 Al; C to 1 Al; N to 1 Al (×2)", 0.0], ["Al to 3 Al; C to 1 Al; N to 1 Al (×2)", 0.09]], "structure_Å": "Al1 0.00 0.00 2.27; C2 -3.52 0.00 3.06; H3 -4.18 -0.88 2.95; H4 -4.18 0.87 2.96; H5 -3.11 -0.01 4.08; C6 -2.48 0.00 1.95; N7 -1.51 1.24 2.03; C8 -1.67 2.22 3.16; H9 -1.77 1.63 4.09; C10 -0.41 3.08 3.30; H11 -0.49 3.71 4.20; H12 0.51 2.48 3.39; H13 -0.31 3.76 2.43; C14 -2.87 3.18 3.07; H15 -2.65 3.98 2.33; H16 -3.81 2.70 2.78; H17 -3.02 3.68 4.04; N18 -1.51 -1.24 2.03; C19 -1.67 -2.22 3.16; H20 -1.77 -1.63 4.09; C21 -0.40 -3.08 3.30; H22 -0.47 -3.70 4.20; H23 0.52 -2.48 3.38; H24 -0.30 -3.76 2.43; C25 -2.86 -3.18 3.07; H26 -3.00 -3.69 4.04; H27 -2.65 -3.99 2.33; H28 -3.81 -2.71 2.79; Cl29 0.72 0.00 4.32; Al(s) -1.22 1.92 0.15; Al(s) 0.98 0.00 -0.01; Al(s) -1.22 -1.92 0.15; Al(s) -3.29 0.00 0.05"}, "run_times": ["a search for a fragment's poses with the learned potential PET-MAD (155 atoms): 1,259 s on 16 vCPUs (AMD EPYC).", "relaxations with a learned potential, and not DFT (155 atoms): 39 s on one shared H100.", "rev-vdW-DF2 relaxation of a slab, 3 runs (126 to 155 atoms): 69 to 402 s each on 16 vCPUs (Intel Xeon).", "rev-vdW-DF2 single point on a slab, with a search for lower electronic states, 3 runs (126 to 155 atoms): 41 to 1,215 s each on 16 vCPUs (AMD EPYC, Intel Xeon).", "r²SCAN+rVV10 single point on a slab, with a search for lower electronic states, 2 runs (126 to 155 atoms): 272 to 311 s each on 16 vCPUs (AMD EPYC, Intel Xeon).", "optB88-vdW single point on a slab, with a search for lower electronic states, 2 runs (126 to 155 atoms): 106 to 259 s each on 16 vCPUs (AMD EPYC, Intel Xeon).", "RPBE single point on a slab, with a search for lower electronic states, 2 runs (126 to 155 atoms): 76 to 196 s each on 16 vCPUs (AMD EPYC, Intel Xeon).", "rev-vdW-DF2 force constants of an adsorbate by finite differences in the DFT code, 5 runs (155 atoms): 961 to 1,504 s each on 16 vCPUs (AMD EPYC, Intel Xeon)."]}